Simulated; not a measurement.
{"formula": "TiGeO3", "space_group": "I4/m", "property": "Seebeck coefficient against doping and temperature", "of": {"carriers": "electrons"}, "method": {"name": "Boltzmann equation at a constant relaxation time, on r²SCAN+U's bands with spin–orbit coupling and without rVV10", "program": "The DFT code and BoltzTraP2 26.3.1", "known_error": "In our only tests with gaps over 1 eV in r²SCAN, on three oxides and TiCoSb, whose gaps reach 2.2 eV, it fell short of all 14 measured coefficients, typically by a third. Our checks add no k-points between the lines that a note describes, so a value can occasionally be off by several times what they show, above all where many bands cross near an edge, as in a supercell."}, "notes": ["Each mass is that of one parabolic band with as many electrons and the same conductivity or Seebeck coefficient.", "The values without an axis are for grains of all orientations side by side.", "While one sign of carrier conducts, the coefficient depends on how the relaxation time changes with energy, and not on its length. The second set of values has scattering in proportion to the density of states, which in doped crystals missed measurements by more, nearly always falling short, and sometimes had the wrong sign.", "The highest power factor is sought among the dopings of 10¹⁷ to 10²¹ per cm³ that give the coefficient the carriers' own sign, and leave the Fermi level within 0.5 eV of the gap.", "Doping only moves the Fermi level in the static crystal's bands, which is crude at 10²¹ per cm³. Phonon drag and polarons are left out, and whether the crystal can be so doped or so heated isn't calculated.", "The remaining notes are on the crystal's structure and ground state.", "In our tests on oxides, the gap in r²SCAN with a U missed measured ones by 0.5 eV on average, and was about as often too wide as too narrow."], "caution": "Some of these results are doubtful; see the notes after them.", "values": {"net_doping_per_cm3": [1e+18, 1e+19, 1e+20, 1e+21], "seebeck_coefficient_microvolt_per_K": {"300 K": [-521, -325, -148, -29], "600 K": [-613, -415, -223, -55], "900 K": [-656, -458, -262, -76]}, "seebeck_coefficient_with_scattering_by_density_of_states_microvolt_per_K": {"300 K": [-464, -268, -95, -39], "600 K": [-561, -364, -179, -73], "900 K": [-625, -428, -238, -94]}, "seebeck_coefficient_by_axis_microvolt_per_K": {"a": {"300 K": [-508, -312, -130, 24], "600 K": [-578, -380, -184, 23], "900 K": [-607, -409, -210, 7]}, "c": {"300 K": [-527, -332, -156, -36], "600 K": [-625, -428, -236, -65], "900 K": [-670, -472, -275, -86]}}, "conductivity_over_relaxation_time_1e18_per_ohm_m_s": {"300 K": [0.027, 0.27, 2.5, 17], "600 K": [0.023, 0.23, 2.2, 16], "900 K": [0.02, 0.2, 2.0, 16]}, "conductivity_over_relaxation_time_by_axis_1e18_per_ohm_m_s": {"a": {"300 K": [0.013, 0.13, 1.1, 3.3], "600 K": [0.0091, 0.09, 0.81, 2.8], "900 K": [0.0066, 0.065, 0.6, 2.4]}, "c": {"300 K": [0.055, 0.55, 5.3, 45], "600 K": [0.051, 0.51, 5.0, 43], "900 K": [0.048, 0.48, 4.7, 42]}}, "undoped_seebeck_coefficient_microvolt_per_K": {"900 K": -394}, "undoped_seebeck_coefficient_with_scattering_by_density_of_states_microvolt_per_K": {"900 K": -588}, "undoped_seebeck_coefficient_by_axis_microvolt_per_K": {"a": {"900 K": 434}, "c": {"900 K": -946}}, "undoped_conductivity_over_relaxation_time_1e18_per_ohm_m_s": {"900 K": 2e-05}, "undoped_conductivity_over_relaxation_time_by_axis_1e18_per_ohm_m_s": {"a": {"900 K": 1.2e-05}, "c": {"900 K": 3.6e-05}}, "undoped_carriers_of_each_sign_per_cm3": {"900 K": 650000000000000.0}, "fermi_level_above_the_conduction_band_bottom_eV": {"300 K": [-0.09, -0.03, 0.05, 0.24], "600 K": [-0.24, -0.12, 0.01, 0.24], "900 K": [-0.42, -0.24, -0.05, 0.23]}, "conductivity_mass_in_electron_masses": {"300 K": [1.0, 1.1, 1.1, 1.7], "600 K": [1.2, 1.2, 1.3, 1.7], "900 K": [1.4, 1.4, 1.4, 1.8]}, "seebeck_mass_in_electron_masses": {"300 K": [1.2, 1.2, 1.3, 0.95], "600 K": [1.3, 1.3, 1.3, 0.93], "900 K": [1.2, 1.2, 1.2, 0.88]}, "highest_power_factor_over_relaxation_time_1e10_W_per_m_K2_s": {"300 K": 5.6, "600 K": 12, "900 K": 16}, "doping_at_that_power_factor_per_cm3": {"300 K": 1e+20, "600 K": 2e+20, "900 K": 3e+20}, "seebeck_coefficient_at_that_power_factor_microvolt_per_K": {"300 K": -134, "600 K": -164, "900 K": -177}, "gap_of_these_bands_eV": 2.02}, "structure": {"cell": {"a": 12.173, "c": 3.691}, "sites": [["Ti", "8h", 0.0351, 0.3535, 0], ["Ge", "8h", 0.3118, 0.3607, 0], ["O", "8h", 0.0547, 0.763, 0], ["O", "8h", 0.1048, 0.5259, 0], ["O", "8h", 0.1744, 0.2959, 0]], "relaxed_in": "r²SCAN+U+rVV10 (U = 1.4 eV on Ti)", "starting_structure": "a guess, made by putting other elements into another crystal's structure, and relaxing or resizing it with learned potentials"}, "ground_state": {"method": "r²SCAN+U+rVV10", "program": "dft", "energy_above_hull_meV_per_atom": 195, "magnetic_order": "none"}, "notes_on_the_results": {"notes": ["Those differ slightly, which adds to the error of any difference between the runs, and can by itself fail a check.", "The bands have a gap of 2.02 eV, against a gap of 2.03 eV without spin–orbit coupling.", "Within 0.3 eV of their bottom, the conduction bands have minima at the zone-boundary point k = (1, 0, 0) (one valley). Here k is in the reciprocal axes of the conventional cell. Valleys with a barrier of under 15 meV between them count as one. Where two bands cross, the interpolation can make the crossing look like a valley.", "The sums count the calculated bands' states within 1.2 eV of the band edges, with BoltzTraP2's limit on the Fermi function's argument (fd._FD_XMAX) set to 60. For the second set, our script finds the mean squared velocity at each energy in bins of 0.005 meV, on up to eight randomly shifted k-meshes.", "BoltzTraP2 interpolated the bands from 335 k-points that symmetry leaves distinct, and misses further points near the edges by about 1 meV. The crystal's lattice planes lie up to 8.6 Å apart, so each k-point near a band edge was put on a line of 12 across the zone, at right angles to those planes. As a check, the sums were repeated with lines of half as many, with other random shifts. That changes the given tables of Seebeck coefficients and conductivities by 1% or less, with a coefficient's size taken as at least 86 μV/K and at most 500.", "The undoped values hang on the gap, and the coefficient above all on the assumption that electrons and holes have the same relaxation time. At 900 K they hold only for a perfect crystal, since a real one's defects can outnumber so few carriers. At 300 and 600 K so few carriers cross the gap that they aren't given.", "The remaining notes are on the crystal's structure and ground state.", "Another structure of this formula, one from the Materials Project in space group R-3, lies 76 meV per atom below the crystal."]}, "run_times": {"this_property": ["r²SCAN+U single point, 2 runs (20 atoms): 19 s (48 k-points) and 28 s (135 k-points) on 4 vCPUs (Intel Xeon).", "r²SCAN+U single point with band energies (20 atoms, 135 k-points, bands at 36 k-points): 19 s on 16 vCPUs (Intel Xeon).", "r²SCAN+U single point with band energies (20 atoms, 135 k-points, bands at 3 k-points): 20 s on 4 vCPUs (Intel Xeon).", "r²SCAN+U+SOC single point with band energies, 3 runs (20 atoms, 48 k-points): from 10 s (bands at 24 k-points) to 36 s (bands at 76 k-points) on 16 vCPUs, summing to 80 s.", "r²SCAN+U+SOC single point with band energies (20 atoms, 48 k-points, bands at 215 k-points): 6.6 min on 16 vCPUs (Intel Xeon).", "BoltzTraP2, band interpolation and Boltzmann transport, 2 runs (20 atoms, 10 bands): 16 s (194 irreducible k-points) and 21 s (335 irreducible k-points) on 4 vCPUs (AMD EPYC).", "BoltzTraP2, band interpolation and search for valleys (20 atoms, 10 bands, 126 irreducible k-points): 3 s on 4 vCPUs (AMD EPYC).", "Together these used 2.3 vCPU-hours."]}}